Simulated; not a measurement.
{"formula": "HfP2Se6", "space_group": "R3", "property": "Pockels effect", "method": {"name": "r²SCAN perturbation theory for χ⁽²⁾, the Raman tensors and the Born charges, and r²SCAN+rVV10 finite displacements for the vibrations at Γ, in a clamped cell at 0 K and at low optical frequency", "program": "The DFT code, with our own scripts for combining those by Veithen, Gonze and Ghosez's formula", "known_error": "In our tests on ten bulk crystals with gaps over 1.5 eV in r²SCAN, a main entry was typically 16% from the measured one and 0.6 to 1.3 times it, but three or four times off against films of AlN and GaN, and other entries were rougher."}, "notes": ["r is in Voigt's notation, with x along a and z along c. Symmetry gives the entries that aren't listed, and all change sign in the inverted crystal.", "Each largest value is over all polarisations of the light and directions of the field. The field's sense, which isn't given, is the one that makes r positive, and its parts' signs follow that.", "A field E changes the refractive index n by −n³rE/2.", "The values leave out spin–orbit coupling.", "The remaining notes are on the crystal's structure and ground state.", "The gap in r²SCAN+rVV10 is typically 20 to 30% too narrow, by our tests."], "structure": {"cell": {"a": 6.446, "c": 20.14}, "sites": [["Hf", "3a", 0, 0, 0], ["P", "3a", 0, 0, 0.2774], ["P", "3a", 0, 0, 0.3871], ["Se", "9b", 0.0059, 0.3609, 0.7517], ["Se", "9b", 0.0091, 0.6427, 0.5801]], "relaxed_in": "r²SCAN+rVV10", "starting_structure": "a calculated one from the Open Quantum Materials Database"}, "values": {"largest_r_pm_per_V": 1.27, "largest_n3r_pm_per_V": 28.9, "largest_n3r_over_the_permittivity_along_the_field_pm_per_V": 2.45, "of_the_largest_r": {"light_polarised": "at θ = 76° from z and φ = 57° from x", "field": "at θ = 90° from z and φ = −20° from x", "electrons_part_pm_per_V": -0.47, "ions_part_pm_per_V": 1.73, "clamped_permittivity_along_the_field": 11.9, "vibrations_that_give_most": [{"frequency_cm-1": 183, "part_pm_per_V": 1.78, "kinetic_energy": "72% on Se and 27% on Hf"}, {"frequency_cm-1": 94, "part_pm_per_V": -0.41, "kinetic_energy": "75% on Se and 25% on Hf"}]}, "of_the_largest_n3r_over_the_permittivity": {"light_polarised": "at θ = 83° from z and φ = 57° from x", "field": "at θ = 63° from z and φ = −19° from x", "refractive_index": 2.852, "r_pm_per_V": 1.13, "electrons_part_pm_per_V": -0.42, "ions_part_pm_per_V": 1.55, "clamped_permittivity_along_the_field": 10.7, "vibrations_that_give_most": [{"frequency_cm-1": 183, "part_pm_per_V": 1.58, "kinetic_energy": "72% on Se and 27% on Hf"}, {"frequency_cm-1": 94, "part_pm_per_V": -0.3, "kinetic_energy": "75% on Se and 25% on Hf"}]}, "r_pm_per_V": {"r22": -1.18, "r33": -0.59, "r41": 0.31, "r11": -0.11, "r51": 0.07, "r13": 0.05}, "electrons_parts_pm_per_V": {"r22": 0.51, "r33": -0.43, "r41": 0.0, "r11": -0.05, "r51": 0.06, "r13": 0.04}, "ions_parts_pm_per_V": {"r22": -1.69, "r33": -0.16, "r41": 0.31, "r11": -0.06, "r51": 0.01, "r13": 0.01}, "refractive_indices_for_light_polarised": {"across c": 2.863, "along c": 2.29}}, "ground_state": {"method": "r²SCAN+rVV10", "program": "dft", "energy_above_hull_meV_per_atom": 0, "magnetic_order": "none"}, "notes_on_the_results": {"notes": ["The electrons' response keeps r²SCAN's own gap, which is about 2.0 eV on its k-mesh, though a mesh can miss the band edges. The cell is clamped, as above its acoustic resonances, so the part that a piezoelectric strain adds is left out.", "The product n³r is largest for about the same light and field as r."]}, "run_times": {"this_property": ["r²SCAN DFPT Raman tensors and χ⁽²⁾ with their ground state (9 atoms, 4×4×4 k-mesh, further k-points of its own for the field's response): 3.0 min on 16 vCPUs (Intel Xeon).", "r²SCAN+rVV10 finite-difference Γ-point phonons with their ground state (9 atoms, 81 k-points): 74 s on 16 vCPUs (AMD EPYC).", "r²SCAN DFPT permittivity and Born charges with their ground state (9 atoms, 81 k-points, further k-points of its own for the field's response): 28 s on 16 vCPUs (AMD EPYC).", "Together these used 76 vCPU-minutes."]}}